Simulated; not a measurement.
{"formula": "V3Rh2Pt", "space_group": "Imma", "property": "Bader charges", "method": {"name": "r²SCAN, with Bader's analysis of the density", "program": "our DFT code", "known_error": "In our tests on over 100 crystals, our DFT code's and VASP's mean charges of an element differed by 0.01 e in the median, and by about 0.3 e at most, in perchlorates, where our DFT code's match a calculation with all the electrons."}, "notes": ["Sites are numbered by element in the order of the structure's list, and are given only where an element's atoms differ by 0.05 e or more.", "A Bader charge is not an oxidation state: in a salt it's usually smaller, and in an alloy it also counts how the atoms share the space.", "Our own script averages the atoms' charges, and gives any maximum of the density on a bond between two like atoms of a non-metal or metalloid to those atoms.", "Electrons between the atoms, as in an electride, count as an atom's unless the density has a maximum there.", "The values leave out spin–orbit coupling.", "The remaining notes are on the crystal's structure and ground state.", "r²SCAN can give a metal moments that are too large, or that the real one lacks, and can choose the wrong order."], "caution": "The crystal's structure or ground state is in some doubt; see the notes after the results.", "structure": {"cell": {"a": 3.853, "b": 7.414, "c": 11.525}, "sites": [["V", "4a", 0, 0, 0], ["V", "8h", 0, 0.0078, 0.335], ["Rh", "4e", 0, 0.25, 0.1657], ["Rh", "4e", 0, 0.25, 0.5013], ["Pt", "4e", 0, 0.25, 0.8333]], "relaxed_in": "r²SCAN", "starting_structure": "a calculated one from the Alexandria database"}, "values": {"mean_charges_e": {"V": 1.08, "Rh": -0.99, "Pt": -1.25}, "charges_of_unlike_sites_e": {"Rh1": -1.05, "Rh2": -0.93}, "mean_basin_volumes_Å3": {"V": 9.8, "Rh": 16.9, "Pt": 18.9}}, "ground_state": {"method": "r²SCAN", "program": "our DFT code", "energy_above_hull_meV_per_atom": 26, "magnetic_order": "ferrimagnetic", "kind_of_order_is_decided_in_this_method": false}, "notes_on_the_results": {"notes": ["The remaining notes are on the crystal's structure and ground state.", "The magnetic order is undecided, since the lowest states are too close to rank with confidence."]}, "run_times": {"this_property": ["Our DFT code, r²SCAN single point with Bader charges (12 atoms, 640 k-points, spin-polarised): 83 s on 16 vCPUs (AMD EPYC)."]}}